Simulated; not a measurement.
{"formula": "Na2PbUF8", "space_group": "Pmmm", "property": "orbital make-up of the electronic states", "method": {"name": "r²SCAN+U (U = 1 eV on uranium), with Löwdin's projections of the states", "program": "dft", "known_error": "We haven't tested it with a U on an f shell, and without a U another choice of orbitals often changes a share by 10 to 60% of itself, and typically moves a centre by 0.1 eV, or by 0.3 for an early metal's d and 0.7 for a metal's p."}, "notes": ["The DFT code projects the states on free atoms' orbitals, made orthogonal by Löwdin's method, and our own script averages over energy, so counts and shares are approximate.", "A shell's centre is the mean energy of the middle 80% of its filled states, over all its element's atoms, and its marks are the means around their 10% and 90% points. Its count includes its share of the bonds, so a formally empty shell has one too.", "What a shell has below the lowest energy that is counted, as in the 2s bands of N, O and F, is left out, so its count can be short.", "Energies are from the valence-band top, and states are counted down to −12 eV, or −17 for Pb 6s. A shell may have gaps between its marks, so its centre is a mean and needn't be a level. Weight in a distant band can pull a mark far out, and the centre too.", "The U lowers the filled states of the shell that it acts on and raises the empty ones, so these figures depend on its size.", "In reality the 5f states of U are much changed by spin–orbit coupling and by correlation, which are left out, so their figures are only a rough guide.", "The shares of the highest filled and the lowest empty state are means over any states that are degenerate with them. Those within 0.3 eV can differ, since a flatter band nearby can outweigh that state.", "The rest of the states lies in shells that aren't named, such as most elements' outer s, or in no orbital, as between the atoms. Most metals' empty p shells aren't projected on, so their neighbours' counts and shares take in part of that weight.", "The d shell of U is wide enough to take in part of the neighbours' states, so its weight in the filled states can be too high.", "These states are calculated without spin–orbit coupling, which would split Pb 6p.", "The remaining notes are on the crystal's structure and ground state.", "The ground state's moments on uranium are the spins alone, without the orbital moments that spin–orbit coupling brings. The real moments on uranium, and their order, may be quite different, or they may vanish.", "In our tests on UO₂, CeO₂ and CeF₃, the gap in r²SCAN+U was about 1 to 3 eV too narrow (against the measured gaps in Chen and Kaltsoyannis, J. Phys. Chem. C 126, 11426, 2022; Lukens et al., Chemical Science, 2023; and Itoh et al., Journal of Luminescence, 2009).", "With spin–orbit coupling a gap in r²SCAN+U is usually too narrow, so it needn't be nearer the real one than the gap without.", "r²SCAN+U can choose the wrong magnetic order, or give one to a crystal that really has none."], "caution": "The crystal's structure or ground state is in some doubt; see the notes after the results.", "structure": {"cell": {"a": 4.012, "b": 5.616, "c": 7.987}, "sites": [["Na", "2q", 0, 0, 0.232], ["Pb", "1f", 0.5, 0.5, 0], ["U", "1h", 0.5, 0.5, 0.5], ["F", "2m", 0, 0.2448, 0], ["F", "2n", 0, 0.2764, 0.5], ["F", "4v", 0.5, 0.2555, 0.2811]], "relaxed_in": "r²SCAN+U (U = 1 eV on uranium)", "starting_structure": "a calculated one from the Alexandria database"}, "values": {"filled_shells": {"Pb 6s": {"electrons_per_atom": 1.9, "centre_eV": -5.47, "lower_mark_eV": -7.7, "upper_mark_eV": -1.1}, "Pb 6p": {"electrons_per_atom": 0.7, "centre_eV": -4.49, "lower_mark_eV": -5.7, "upper_mark_eV": -3.4}, "U 6d": {"electrons_per_atom": 1.1, "centre_eV": -5.73, "lower_mark_eV": -6.3, "upper_mark_eV": -4.7}, "U 5f": {"electrons_per_atom": 2.6, "centre_eV": -1.08, "lower_mark_eV": -5.0, "upper_mark_eV": 0.0}, "F 2p": {"electrons_per_atom": 5.6, "centre_eV": -4.31, "lower_mark_eV": -5.8, "upper_mark_eV": -2.9}}, "shares_within_0.3_eV_of_the_valence_band_top_percent": {"U 5f": 93, "F 2p": 6, "the rest": 1}, "shares_within_0.3_eV_of_the_conduction_band_bottom_percent": {"U 5f": 93, "F 2p": 6, "the rest": 1}, "shares_of_the_highest_filled_state_percent": {"U 5f": 89, "F 2p": 10, "Pb 6s": 1, "the rest": 1}, "shares_of_the_lowest_empty_state_percent": {"U 5f": 95, "F 2p": 4, "the rest": 1}}, "ground_state": {"method": "r²SCAN+U", "program": "dft", "energy_above_hull_meV_per_atom": 35, "magnetic_order": "antiferromagnetic"}, "notes_on_the_results": {"notes": ["The remaining notes are on the crystal's structure and ground state.", "The electrons with a U may settle in several states, and this is the lowest that a search found in this cell."]}, "run_times": {"this_property": ["r²SCAN+U single point with density of states (24 atoms, 80 k-points, 640-point k-mesh for the density of states, spin-polarised): 91 s on 16 vCPUs (Intel Xeon)."]}}